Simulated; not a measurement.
{"formula": "CaZr2TeO8", "space_group": "Cmmm", "property": "elastic stiffness", "method": {"name": "r²SCAN, from the stresses under strains of about 1% with the atoms relaxed, at 0 K", "program": "dft", "known_error": "In our tests of r²SCAN on semiconductors and insulators without moments, the bulk modulus was typically 6% from the measured one (167 crystals), and the shear modulus 4%, mostly too high (57)."}, "notes": ["The constants are the independent ones, in Voigt's notation, with x along a and y in the plane of a and b.", "The first three moduli are a polycrystal's, as Hill's means of Reuss's and Voigt's bounds, and they give the sound speeds and the Debye temperature. The hydrostatic bulk modulus is a single crystal's, in the limit of zero pressure. The minimum conductivity is Cahill's estimate of what vibrations alone would carry in the same solid fully disordered, at high temperature, and isn't the crystal's.", "An elastically stable crystal can still have unstable vibrations.", "The values leave out spin–orbit coupling.", "The remaining notes are on the crystal's structure and ground state.", "The gap in r²SCAN is typically 20 to 30% too narrow, by our tests."], "values": {"bulk_modulus_GPa": 182, "shear_modulus_GPa": 86.1, "young_modulus_GPa": 223, "poisson_ratio": 0.3, "elastically_stable": true, "elastic_constants_GPa": {"C11": 414, "C12": 19.2, "C13": 135, "C22": 350, "C23": 106, "C33": 369, "C44": 61.1, "C55": 92.2, "C66": 41.0}, "density_g_per_cm3": 5.16, "hydrostatic_bulk_modulus_GPa": 180, "bulk_modulus_bounds_GPa": [180, 184], "shear_modulus_bounds_GPa": [75.3, 97.0], "universal_anisotropy_index": 1.5, "bulk_over_shear_modulus": 2.11, "young_moduli_along_x_y_z_GPa": [363, 318, 296], "linear_compressibilities_along_x_y_z_per_TPa": [1.86, 2.35, 1.35], "longitudinal_sound_speed_km_per_s": 7.58, "transverse_sound_speed_km_per_s": 4.08, "mean_sound_speed_km_per_s": 4.56, "debye_temperature_K": 580, "minimum_lattice_thermal_conductivity_W_per_m_K": 1.6}, "structure": {"cell": {"a": 6.759, "b": 6.889, "c": 6.605}, "sites": [["Ca", "2a", 0, 0, 0], ["Zr", "4l", 0, 0.5, 0.2442], ["Te", "2d", 0, 0, 0.5], ["O", "4i", 0, 0.3204, 0], ["O", "4j", 0, 0.285, 0.5], ["O", "8o", 0.195, 0, 0.2894]], "relaxed_in": "r²SCAN", "starting_structure": "a calculated one from the Alexandria database"}, "ground_state": {"method": "r²SCAN", "program": "dft", "energy_above_hull_meV_per_atom": 63, "magnetic_order": "none"}, "run_times": {"this_property": ["r²SCAN relaxation in a fixed cell for the elastic constants, 6 runs (12 atoms, 108 k-points, 5 steps): 7 to 13 s each on 16 vCPUs (AMD EPYC), summing to 61 s.", "r²SCAN relaxation in a fixed cell for the elastic constants (12 atoms, 108 k-points, 2 steps): 11 s on 4 vCPUs (AMD EPYC).", "Together these used 17 vCPU-minutes."]}}